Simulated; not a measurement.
{"formula": "K4Np3ZrS8", "space_group": "R-3m", "property": "band gap", "method": {"name": "HSE06, without phonons or spin–orbit coupling", "program": "dft", "known_error": "We have no test on such magnets, and in our tests on four magnetic dioxides of actinides HSE06 missed the measured gap by 0.3 eV on average."}, "notes": ["HSE06 with spin–orbit coupling isn't set up here for magnets.", "Spin–orbit coupling, which is left out, splits a partly filled f shell, and may change this gap markedly.", "The remaining notes are on the crystal's structure and ground state.", "A partly filled 5f shell has several states in r²SCAN, and a calculation can end in one that is up to 0.1 eV per atom above the lowest, with another gap and another ranking of the magnetic orders. In our tests, r²SCAN's volumes for metals with moments on uranium, plutonium or americium ran from 6% too small to 15% too large.", "The ground state's moments on neptunium are the spins alone, without the orbital moments that spin–orbit coupling brings. The real moments on neptunium, and their order, may be quite different, and in many such metals they vanish.", "DFT can miss strong correlation in the 5f bands of neptunium, so the real states at the Fermi level may be quite different.", "r²SCAN+rVV10 can give a metal moments that are too large, or that the real one lacks, and can choose the wrong order."], "caution": "The crystal's structure or ground state is in some doubt; see the notes after the results.", "structure": {"cell": {"a": 8.081, "c": 21.815}, "sites": [["K", "3a", 0, 0, 0], ["K", "9e", 0.5, 0, 0], ["Np", "9d", 0.5, 0, 0.5], ["Zr", "3b", 0, 0, 0.5], ["S", "6c", 0, 0, 0.2372], ["S", "18h", 0.1579, 0.8421, 0.5681]], "relaxed_in": "r²SCAN+rVV10", "starting_structure": "a calculated one from the Alexandria database"}, "values": {"band_gap_eV": 0.37, "gap_type": null, "least_direct_gap_eV": null, "band_gap_with_spin_orbit_eV": null}, "ground_state": {"method": "r²SCAN+rVV10", "program": "dft", "energy_above_hull_meV_per_atom": 18, "band_gap_eV": 0.0, "band_gap_with_spin_orbit_eV": 0.0, "magnetic_order": "antiferromagnetic", "kind_of_order_is_decided_in_this_method": false}, "notes_on_the_results": {"notes": ["Whether the gap is direct is left open, since the calculated cell, of 32 atoms, is nearly 8 copies of a smaller one, whose bands it folds together.", "The remaining notes are on the crystal's structure and ground state.", "The magnetic order is undecided, since the lowest states are too close to rank with confidence.", "The Zr ions lie on a symmetry axis and, by a rough count from the net moment, may have their d level partly filled, and no run started from a Jahn–Teller distortion that alternates from ion to ion. So r²SCAN+rVV10 could have missed a gap that needs such a distortion, or an order of the orbitals or charges.", "Spin–orbit coupling takes the ground state's density of states at the Fermi level from 0.16 to 0.36 per eV per atom."]}, "run_times": {"this_property": ["HSE06 single point with band energies, 5 runs (32 atoms, 25 k-points, spin-polarised): from 27 min to 2.2 h (both of those: bands at 8 k-points) on 32 vCPUs (Intel Xeon), summing to 7.9 h.", "PBEsol+U single point, with its SCF unconverged (32 atoms, 4 k-points, spin-polarised): 11 min on 4 vCPUs (Intel Xeon).", "PBEsol+U single point, 2 runs (32 atoms, 4 k-points, spin-polarised): 22 s to 14 min each on 4 vCPUs (Intel Xeon).", "PBEsol+U search for the lowest filling of the orbitals (32 atoms, 4 k-points, spin-polarised, light settings): 12 min on 4 vCPUs (Intel Xeon).", "Together these used 255 vCPU-hours."]}}